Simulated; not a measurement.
{"formula": "Ca2PdAg", "space_group": "P4/mmm", "property": "optical response and colour of a metal", "method": {"name": "r²SCAN", "program": "dft", "known_error": "In our tests on 21 metals, its reflectance near 633 nm missed the measured one by 4 percentage points in the median, but by 19 to 28 in copper, TiN and AuAl₂, and in an earlier test by 38 in VN."}, "notes": ["The spectrum is that of independent particles, without local fields or spin–orbit coupling. The free electrons' damping isn't calculated, but taken as 0.1 eV. The transitions between bands are smeared by 0.1 eV, and their lifetimes, which would smooth peaks and dips, are left out.", "A reflectance is a flat surface's at normal incidence, and the colour is that of its mirror reflection in daylight. They and ε are means over polarisations. The film is free-standing and has that mean ε, and the sunlight is AM1.5G. The sphere is far smaller than the wavelength, and a value for a range is a mean over photon energy.", "r²SCAN puts the filled d bands of Ag too high, so any transitions from them begin too low, in a true metal by some tenths of an eV.", "The lowest plasmon is taken as the first energy at which ε₁ rises through zero with an ε₂ under 2, or under 5 if that zero is sharp. The strongest peak of energy loss can lie far higher. Over 8 eV ε₁ often grazes zero, so the plasmon can be many eV wide, and another zero could have counted. Its energy hasn't been tested against measurement."], "caution": "The crystal's structure or ground state is in some doubt; see the notes after the results.", "structure": {"cell": {"a": 3.587, "c": 7.238}, "sites": [["Ca", "2g", 0, 0, 0.2345], ["Pd", "1c", 0.5, 0.5, 0], ["Ag", "1d", 0.5, 0.5, 0.5]], "relaxed_in": "r²SCAN", "starting_structure": "a calculated one from the Alexandria database"}, "values": {"unscreened_plasma_energy_of_free_electrons_eV": 5.52, "least_unscreened_plasma_energy_over_polarisations_eV": 5.45, "polarisation_of_plasmon_and_onset": "none, as they are those of the mean ε", "lowest_plasmon_eV": 10.32, "interband_onset_eV": null, "reflectance_percent": {"450 nm": 55, "550 nm": 72, "633 nm": 76, "650 nm": 77}, "permittivity_at_633_nm": {"ε1": -12, "ε2": 7.3}, "interband_ε2": {"0.5 eV": 18, "0.75 eV": 19, "1 eV": 39, "1.25 eV": 29, "1.5 eV": 18, "2 eV": 6.5, "3 eV": 3.8, "5 eV": 3.6}, "plasmonic_quality_−ε1/ε2_at_633_nm": 1.6, "colour_CIELAB": {"L*": 88, "a*": -1, "b*": 14, "C*": 14}, "sunlight_absorbed_by_an_opaque_piece_percent": 29, "daylight_through_a_10_nm_film_percent": 51, "width_of_hyperbolic_range_eV": 0.0, "absorption_of_a_small_sphere_in_water_um2_per_um3": {"400 to 700 nm": 46, "700 to 1350 nm": 3.9}, "mean_interband_ε2_from_800_to_2500_nm": 26}, "ground_state": {"method": "r²SCAN", "program": "dft", "energy_above_hull_meV_per_atom": 24, "magnetic_order": "none"}, "notes_on_the_results": {"notes": ["The free electrons' plasma energy is 5.52 eV (5.6 across c and 5.4 along c). The mean ε₁ first rises through zero at 4.21 eV, but with an ε₂ of 2.6 that is too damped to count as a plasmon. With such a loss a zero counts only if its width is under a fifth of its energy, and this one's width is 1.45 eV. The lowest zero that is sharp, or has little loss, is the plasmon at 10.32 eV.", "Up to 8 eV, the mean ε₂ of the transitions between bands has local peaks of 39 at 1.0 eV and 5.0 at 6.1 eV. It is already over 1 at 0.3 eV, the lowest energy that is looked at, so no onset is given. A clear window, in which it stays under 1 just above the plasmon, is looked for only where the plasmon lies under 5 eV.", "At 633 nm, depending on the polarisation, it reflects 78% across c and 73% along c, a contrast of 5 points.", "Between 0.5 and 5 eV, a small sphere of it in water absorbs with its most prominent peak at 3.77 eV, where its cross-section for each volume is 83 μm² per μm³ and ε is −1.3 + 3.2i. The sphere's plasmon needs ε₁ near −3.5 and a small ε₂.", "From 6.09 eV to 6.18 eV, ε₁ is negative for one polarisation and positive for another. But to count as hyperbolic it has to be larger in size than ε₂ in both, and no such range is 0.05 eV wide. Within that stretch it comes nearest at 6.13 eV, where ε is 0.24 + 4.8i across c and −0.33 + 5.5i along c.", "The remaining notes are on the crystal's structure and ground state.", "The crystal lies 24 meV per atom above another structure of this formula, one from Alexandria in space group P2_1/m."]}, "run_times": {"this_property": ["r²SCAN single point with independent-particle optics (4 atoms, 576 k-points, 72 bands, k·p interpolation between the k-points): 53 s on 4 vCPUs (Intel Xeon)."]}}